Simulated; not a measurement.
{"material": "amorphous Si₅₃Mg₄₇ oxynitride with 48% N", "family": "silicate glasses and oxynitrides", "design": {"base": "Si", "second": "Mg", "second_percent": 47, "third": null, "third_percent": 0, "fourth": null, "fourth_percent": 0, "nitrogen": 48}, "nominal_atomic_percent": {"Mg": 21.04, "N": 26.51, "O": 28.72, "Si": 23.73}, "method": "One cell of this glass, which learned potentials quenched from the melt and DFT then relaxed. One cell's values scatter about the glass's. Springs kept the hot anions from pairing. So fast a quench leaves more disorder than a real glass has, and the composition may really crystallise or unmix. VASP then calculated the cells in r²SCAN+rVV10 at one k-point, without spin. A cell counts as relaxed if no force is over 0.15 eV/Å. A learned potential proposes how the ions follow a strain or a field, and directions in which it slides are pinned. That can leave one cell's modulus a fifth too high. The moduli are Voigt's averages, an upper bound. Neighbours are counted within 1.32 times the cation's usual distance to its three nearest anions, and their means are over the cations. The mean bond length averages each kind of bond's median. The formation energy is from the elements' crystals and molecules, whose runs had their own cutoff and k-meshes, with no correction. The electrons' responses are plain r²SCAN's. The spectrum is of independent electrons on a finer mesh, with the empty bands raised by HSE06's shift. Tauc's line is fitted where α is 30,000 to 200,000 per cm, and no gap is given where it ends well below the cells' lowest transitions. The index is at 633 nm, from ε∞ in a finite field, with that spectrum's dispersion.", "check_against_measurements": {"summary": "Against measurements on dense films and bulk glasses of oxides and oxynitrides, this method's mean error, and its root-mean-square error in a change, were: density 1% low and 5% (45 cases); Young's modulus 18% low and 21% (29 cases); index 1% high and 3% (34 cases); dielectric constant κ 3% low and 37% (76 cases); Tauc gap 13% low and 23% (31 cases, and 1 with no value). Over amorphous materials of all sorts, they were 1% high and 2% for 50 bond lengths, and 1% high and 13% for 53 coordination numbers. No formation energy or thermal conductivity was compared.", "properties": {"density": {"bar": "met", "least_change_taken_as_resolved": "12%"}, "Young's modulus": {"bar": "missed, with an error in a change of 21% (23% among films), against a bar of 11% and 64% for predicting no change", "least_change_taken_as_resolved": "26%"}, "refractive index": {"bar": "missed, with an error in a change of 4.1% among films, against a bar of 3.5% and 19% for predicting no change", "least_change_taken_as_resolved": "7%"}, "dielectric constant κ": {"bar": "missed, with an error in a change of 37% (45% among films), against a bar of 15% and 90% for predicting no change", "least_change_taken_as_resolved": "45%"}, "Tauc gap": {"bar": "missed, with an error in a change of 23%, against a bar of 9% and 39% for predicting no change", "least_change_taken_as_resolved": "26%"}, "mean bond length": {"bar": "missed, with an error in a change of 2.7% among films, against a bar of 2% and 22% for predicting no change", "least_change_taken_as_resolved": "4%"}, "mean coordination number": {"bar": "missed, with an error in a change of 13% (15% among films), against a bar of 10% and 69% for predicting no change", "least_change_taken_as_resolved": "17%"}}}, "atoms_in_the_cell": {"Mg": 21, "N": 26, "O": 28, "Si": 23}, "density_g_per_cm3": 2.901, "youngs_modulus_gpa": 152.748, "mean_coordination": 4.205, "mean_bond_length_angstrom": 1.875, "formation_energy_ev_per_atom": -2.08, "static_dielectric_constant": 8.811, "refractive_index": 1.802, "tauc_gap_ev": 4.999, "bulk_modulus_gpa": 102.6, "shear_modulus_gpa": 61.008, "electronic_dielectric_constant": 3.176, "hse06_gap_between_levels_at_gamma_ev": 4.44, "failures": [], "structure_from_the_learned_potential": {"cubic_cell_side_angstrom": 10.424, "positions_angstrom": {"Mg": [[6.389, 8.974, 10.2], [4.175, 7.733, 3.227], [3.465, 10.026, 1.355], [0.055, 9.391, 9.848], [2.156, 1.111, 6.382], [8.751, 4.465, 8.275], [6.524, 5.03, 10.284], [4.208, 10.312, 4.737], [7.979, 1.029, 7.708], [3.477, 6.075, 7.853], [4.143, 4.804, 2.485], [9.495, 5.9, 2.743], [2.701, 0.189, 8.986], [3.003, 1.725, 2.888], [8.096, 8.096, 7.804], [8.295, 1.064, 0.42], [6.914, 6.852, 2.232], [2.994, 7.855, 5.692], [8.4, 3.122, 3.041], [8.849, 8.241, 5.119], [1.622, 5.85, 10.148]], "N": [[1.9, 4.775, 8.268], [5.738, 6.634, 4.025], [8.739, 1.605, 4.479], [4.87, 8.651, 5.882], [4.05, 2.761, 9.009], [5.076, 5.954, 6.671], [3.441, 2.123, 4.892], [1.712, 9.624, 5.69], [7.57, 4.973, 2.775], [2.438, 3.661, 0.258], [2.401, 3.745, 3.039], [1.874, 0.006, 2.9], [5.539, 2.978, 6.551], [8.561, 5.509, 10.266], [1.715, 7.085, 6.937], [7.344, 4.828, 5.611], [9.719, 10.257, 1.396], [5.975, 1.221, 4.083], [4.698, 9.582, 2.878], [4.396, 0.502, 7.375], [1.552, 1.898, 8.311], [8.737, 7.63, 1.824], [0.179, 4.719, 1.448], [7.645, 9.664, 3.535], [9.845, 5.407, 6.949], [9.375, 2.395, 7.092]], "O": [[7.052, 0.05, 6.236], [3.984, 1.593, 1.202], [4.297, 8.847, 0.055], [0.304, 7.334, 10.301], [9.945, 3.358, 9.486], [9.731, 8.681, 6.829], [5.109, 4.033, 0.882], [0.964, 2.275, 5.186], [8.46, 2.899, 1.076], [10.193, 8.96, 3.769], [5.979, 6.969, 0.416], [7.322, 7.579, 6.128], [3.768, 6.609, 1.749], [8.436, 8.295, 9.686], [1.903, 4.692, 5.606], [6.718, 0.046, 1.156], [6.528, 1.623, 8.791], [1.738, 0.003, 0.298], [6.795, 4.597, 8.345], [3.491, 6.478, 9.675], [5.297, 3.943, 4.011], [0.777, 2.092, 1.716], [9.644, 3.965, 4.635], [6.406, 9.117, 8.263], [2.35, 7.905, 3.865], [1.336, 9.411, 8.337], [9.43, 0.774, 9.146], [9.382, 6.498, 4.539]], "Si": [[6.168, 10.29, 2.695], [9.748, 2.498, 5.455], [1.409, 9.249, 4.025], [2.153, 3.374, 4.698], [9.136, 7.12, 0.193], [5.804, 7.181, 5.7], [10.288, 2.043, 8.484], [0.848, 0.464, 1.613], [4.334, 7.238, 0.355], [9.07, 9.174, 2.513], [9.025, 5.267, 5.506], [5.107, 2.558, 4.929], [6.138, 4.616, 6.86], [9.359, 4.122, 0.455], [1.108, 5.473, 6.92], [5.574, 9.724, 7.024], [1.416, 3.605, 1.65], [0.939, 8.65, 6.976], [2.362, 3.299, 8.917], [6.567, 5.095, 4.079], [4.059, 2.95, 0.301], [7.474, 0.576, 4.688], [5.176, 1.967, 7.963]]}}, "structure_relaxed_by_dft": {"cubic_cell_side_angstrom": 10.405, "positions_angstrom": {"Mg": [[6.384, 8.967, 10.172], [4.15, 7.715, 3.221], [3.446, 10.009, 1.352], [0.059, 9.382, 9.834], [2.177, 1.104, 6.39], [8.732, 4.458, 8.266], [6.514, 5.024, 10.273], [4.206, 10.292, 4.727], [7.982, 1.01, 7.698], [3.463, 6.054, 7.829], [4.141, 4.807, 2.487], [9.485, 5.889, 2.739], [2.711, 0.171, 8.98], [3.006, 1.722, 2.888], [8.078, 8.053, 7.787], [8.264, 1.065, 0.405], [6.897, 6.845, 2.237], [2.976, 7.843, 5.684], [8.396, 3.111, 3.026], [8.83, 8.227, 5.112], [1.618, 5.854, 10.12]], "N": [[1.882, 4.767, 8.26], [5.708, 6.609, 4.007], [8.746, 1.583, 4.454], [4.852, 8.635, 5.867], [4.064, 2.779, 8.995], [5.059, 5.929, 6.649], [3.441, 2.116, 4.894], [1.702, 9.612, 5.684], [7.563, 4.963, 2.763], [2.448, 3.654, 0.265], [2.405, 3.738, 3.038], [1.863, 0.014, 2.899], [5.54, 2.959, 6.546], [8.553, 5.507, 10.235], [1.697, 7.077, 6.931], [7.33, 4.808, 5.598], [9.692, 10.242, 1.393], [5.97, 1.218, 4.077], [4.681, 9.561, 2.871], [4.382, 0.501, 7.374], [1.567, 1.891, 8.3], [8.721, 7.614, 1.82], [0.182, 4.718, 1.444], [7.625, 9.636, 3.525], [9.814, 5.401, 6.938], [9.368, 2.387, 7.075]], "O": [[7.042, 0.05, 6.229], [3.991, 1.587, 1.205], [4.282, 8.85, 0.035], [0.308, 7.338, 10.284], [9.936, 3.36, 9.46], [9.699, 8.673, 6.822], [5.112, 4.037, 0.898], [0.974, 2.266, 5.182], [8.439, 2.896, 1.059], [10.165, 8.951, 3.768], [5.968, 6.965, 0.412], [7.301, 7.556, 6.108], [3.75, 6.608, 1.733], [8.418, 8.294, 9.668], [1.907, 4.688, 5.605], [6.708, 0.041, 1.151], [6.529, 1.597, 8.79], [1.728, 0.007, 0.302], [6.779, 4.586, 8.336], [3.486, 6.471, 9.642], [5.28, 3.933, 4.01], [0.762, 2.101, 1.71], [9.63, 3.953, 4.62], [6.389, 9.076, 8.241], [2.328, 7.891, 3.855], [1.333, 9.4, 8.327], [9.425, 0.774, 9.136], [9.364, 6.491, 4.528]], "Si": [[6.151, 10.272, 2.689], [9.74, 2.482, 5.437], [1.395, 9.244, 4.023], [2.159, 3.369, 4.698], [9.119, 7.115, 0.19], [5.78, 7.16, 5.68], [10.284, 2.04, 8.466], [0.835, 0.471, 1.617], [4.322, 7.238, 0.34], [9.047, 9.154, 2.504], [9.006, 5.256, 5.492], [5.106, 2.546, 4.926], [6.123, 4.601, 6.847], [9.346, 4.121, 0.449], [1.094, 5.468, 6.915], [5.558, 9.702, 7.013], [1.418, 3.606, 1.651], [0.929, 8.643, 6.966], [2.364, 3.297, 8.908], [6.555, 5.075, 4.067], [4.068, 2.948, 0.305], [7.47, 0.572, 4.677], [5.176, 1.959, 7.959]]}}, "run_times": ["melt and quench on the learned potential PET-MAD-S 1.6 (with VASP's single points, to correct its pressure), 6 runs (98 to 99 atoms): 3,791 to 6,927 s each on 4 vCPUs (AMD EPYC, Intel Xeon).", "r²SCAN+rVV10 relaxation in VASP, 6 runs (98 to 99 atoms): 298 to 521 s each on 16 vCPUs (AMD EPYC, Intel Xeon).", "r²SCAN response to a field in VASP, 4 runs (98 to 99 atoms): 690 to 934 s each on 16 vCPUs (AMD EPYC).", "r²SCAN+rVV10 force constants in VASP, 4 runs (98 to 99 atoms): 445 to 765 s each on 16 vCPUs (AMD EPYC, Intel Xeon).", "r²SCAN+rVV10 elastic constants in VASP, 6 runs (98 to 99 atoms): 471 to 917 s each on 16 vCPUs (AMD EPYC, Intel Xeon).", "HSE06 levels in VASP, 4 runs (98 to 99 atoms): 126 to 154 s each on 16 vCPUs (AMD EPYC).", "r²SCAN optical spectrum in VASP, 4 runs (98 to 99 atoms): 248 to 453 s each on 16 vCPUs (AMD EPYC, Intel Xeon)."]}